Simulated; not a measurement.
{"formula": "NaAg3F4", "space_group": "Pmmn", "property": "band gap", "method": {"name": "HSE06, without phonons or spin–orbit coupling, but for the values that name the coupling", "program": "dft", "known_error": "In our tests on 80 compounds of Cu or Ag, HSE06 missed the measured gap by 0.35 eV on average, and was usually too narrow."}, "notes": ["Coordinates of k are in the reciprocal axes of the conventional cell."], "structure": {"origin_choice": 2, "cell": {"a": 4.777, "b": 7.016, "c": 7.66}, "sites": [["Na", "2a", 0.25, 0.25, 0.1921], ["Ag", "2b", 0.25, 0.75, 0.1174], ["Ag", "4e", 0.25, 0.0461, 0.651], ["F", "2a", 0.25, 0.25, 0.907], ["F", "2b", 0.25, 0.75, 0.813], ["F", "4e", 0.25, 0.5131, 0.3482]], "relaxed_in": "r²SCAN", "starting_structure": "a calculated one from the Alexandria database"}, "values": {"band_gap_eV": 1.95, "gap_type": "indirect", "valence_top_at": "zone-boundary point k = (0.5, 0.5, 0)", "conduction_bottom_at": "Γ", "least_direct_gap_eV": 2.63, "least_direct_gap_at": "Γ", "band_gap_with_spin_orbit_eV": 1.92}, "ground_state": {"method": "r²SCAN", "program": "dft", "energy_above_hull_meV_per_atom": 79, "band_gap_eV": 0.58, "magnetic_order": "none"}, "notes_on_the_results": {"notes": ["The gap with spin–orbit coupling is HSE06's, less the 0.03 eV that the coupling takes from the gap in r²SCAN on this structure."]}, "run_times": {"this_property": ["HSE06 single point (16 atoms, 64 k-points): 44 s on 16 vCPUs (Intel Xeon).", "r²SCAN+SOC single point with band energies (16 atoms, 60 k-points, with a search for the band edges over many further k-points): 27 s on 16 vCPUs (Intel Xeon).", "Together these used 19 vCPU-minutes.", "Of these, the runs added for a study of the band edges with spin–orbit coupling (methods run: r²SCAN+SOC) used 7.2 vCPU-minutes.", "A calculation may also rest on runs that weren't added for it."]}}